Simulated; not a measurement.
{"formula": "NbFeB2", "space_group": "Pnma", "property": "magnetocrystalline anisotropy and orbital moments", "method": {"name": "r²SCAN with spin–orbit coupling, in the projected form, by second variation, summed by tetrahedra, without the spins' canting", "program": "dft", "known_error": "On 20 ferromagnetic metals in our tests, given their measured structures and orders, it had the measured easy direction for 16 and the anisotropy constant within a factor of two for 10, but another order can reverse its sign. r²SCAN has no unique form for spins that can tilt. On 60 random magnets with small cells, in the DFT code but with smearing, older PAW data and coarser k-meshes, the spin–orbit part in its multicollinear form, which we trust less, differed from the projected form's by a median of 21%, and had the other sign for 6."}, "notes": ["The anisotropy is for 0 K, and includes the dipolar energy. We haven't tested the orbital moments against measurements.", "The remaining notes are on the crystal's structure and ground state.", "r²SCAN puts the magnetic metals Cr, Fe and Co too low in energy beside many of their compounds, so one that has been made can seem unstable, most of all where that element is among its competing phases.", "r²SCAN can give a metal moments that are too large, or that the real one lacks, and can choose the wrong order."], "structure": {"cell": {"a": 6.159, "b": 3.077, "c": 8.272}, "sites": [["Nb", "4c", 0.1352, 0.25, 0.1345], ["Fe", "4c", 0.4911, 0.25, 0.891], ["B", "4c", 0.165, 0.25, 0.8308], ["B", "4c", 0.2493, 0.25, 0.4231]], "relaxed_in": "r²SCAN", "starting_structure": "a calculated one, made by putting other elements into a structure from the Materials Project or the Crystallography Open Database and relaxing it with the learned potential PET-OMat"}, "values": {"anisotropy_constant_MJ_per_m3": 0.68, "anisotropy_energy_meV_per_magnetic_atom": 0.17, "easy_axis": "b", "hard_axis": "c", "direction_is_clear_of_the_k_point_error": true, "orbital_moments_μB": {"spins along b": {"Nb": -0.003, "Fe": 0.051}, "spins along a": {"Nb": 0.001, "Fe": 0.049}}}, "ground_state": {"method": "r²SCAN", "program": "dft", "energy_above_hull_meV_per_atom": 12, "magnetic_order": "antiferromagnetic"}, "notes_on_the_results": {"notes": ["In the calculated order, spins are parallel out to 3.08 Å, and opposed in all of the Fe–Fe pairs at 3.86 Å and in all at 4.94 Å. The real crystal's pattern can be another.", "Spin–orbit coupling is added to the collinear state by second variation. In r²SCAN the spin moments within atomic spheres are Nb ±0.04, Fe ±2.16 μB.", "The easiest direction is b. Spins along a cost 0.167 meV per magnetic atom more, and along c, the hardest, 0.238. The barrier between the first two is K = 0.68 MJ/m³, to within about 0.02 from the k-points and how they are summed.", "In meV per magnetic atom, the energy along a less that along b is made of +0.101 from spin–orbit coupling in second variation with smearing, +0.007 from removing the smearing and +0.059 from the dipolar fields between the atoms (without a sample's shape). Half the change in each element's spin–orbit energy is Nb +0.018, Fe +0.080, B +0.001. That splits what two elements cause together equally between them, and would add up to the first part if second order were exact.", "Orbital moments are means over a site's atoms, projected on orthogonalised (Löwdin) atomic orbitals, in second variation, and positive where parallel to the atom's spin.", "The dipolar part is summed over the spin density of the run without spin–orbit coupling. It leaves out each atom's field on itself, taking an atom to be all the points that lie nearest to it. With touching spheres as the atoms, it would be +0.061 meV per magnetic atom, in place of +0.059.", "In its projected form, r²SCAN sees the spin density only along the direction that is being tested, so a tilt of the spins away from that direction has no exchange field. Symmetry lets the spins cant when they lie along some of these directions. The projected form leaves out the energy of that canting, which can exceed the whole anisotropy, and reverse its sign.", "The finest k-mesh has 1,728 points. The directions' energies are summed on it by tetrahedra, which have no smearing but converge more slowly with the k-mesh. The density, the spin and orbital moments and the elements' shares have a Gaussian smearing of 0.1 eV. The PAW data and the cutoff, of 561 eV, are the defaults of the DFT code."]}, "run_times": {"this_property": ["r²SCAN single point (16 atoms, 216 k-points, spin-polarised): 27 s on 4 vCPUs (Intel Xeon).", "NumPy and SciPy, dipolar sum over the spin density: 8 s on 4 vCPUs (Intel Xeon).", "r²SCAN single point with force-theorem magnetic anisotropy, continued from the converged state (16 atoms, 216 k-points, 1,728-point k-mesh for the non-self-consistent bands, spin-polarised): 6.8 min on 4 vCPUs (Intel Xeon).", "Together these used 29 vCPU-minutes."]}}